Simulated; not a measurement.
{"subject": "A step of wet etching: the Ge–H bond of GeH₂(GeH₃)–H, attacked in water by H₃O⁺ (hydrolysis), with 3 further water molecules", "context": "The cluster is a free molecule that stands for one site of germanium, with no lattice to hold it. The etchant is met in acid baths. Clusters and etchants are crossed systematically, so this needn't be a workable etch, and one step's rate isn't a film's etch rate.", "cluster_smiles": "[GeH3][GeH2:1][H:2]", "etchant_smiles": "[OH3+:3]", "numbered_atoms": "1 is the centre, 2 leaves it, and 3 or an atom like it attacks. Protons on N, O, S and halogens are free to move, so the names are of the starting forms.", "total_charge": 1, "method": {"search": "A learned potential (OrbMol-v2), with a correction for the solvent that we fitted to DFT, searched at random for the complexes, intermediates and saddles, with protons passing directly or by way of the other molecules. It kept only paths on which the named etchant breaks the named bond, though a water may bind the centre too, and which leave the cluster's other bonds whole. So an attack by another of the molecules, on another bond or on a capping group may be faster. Most of that search ran on a quicker network that we taught to copy the potential, which then refined the lowest. All structures are closed shells, so no path by way of radicals, or of the solid's own electrons and holes, was searched.", "structures_and_vibrations": "B3LYP-D4 in PySCF, in a C-PCM continuum of water with SMD's radii (but at least 2 Å for metals), then converged the lowest candidates, followed each saddle downhill to both its ends by relaxations in short steps, and gave the vibrations, by differences of its forces. Its basis is def2-SVP on H to F, and def2-TZVP on heavier atoms without the main groups' f functions, with diffuse functions on N, chalcogens and halogens. Every structure, vibration and energy here is from DFT or beyond. ", "energies": "Final energies are single points by PySCF, in the def2-TZVPD basis with density fitting, in SMD's continuum of water at 25 °C, with SMD18's radii for Br and I and at least 2 Å for each metal. Elements past Kr have def2's scalar-relativistic core potentials, and there is no other relativity, no spin–orbit coupling and no counterpoise correction. The second continuum is C-PCM, with 1.2 times the van der Waals radii (1.32 Å for H, and at least 2.4 Å for metals) and no surface tensions. The values in a vacuum are on the same structures. There most ions with two or more negative charges don't bind their last electrons, which only the basis holds in. CCSD(T) is a composite estimate of its basis limit in a vacuum, with ωB97M-V's solvation energy added: Hartree–Fock in quadruple zeta, MP2's correlation extrapolated from triple and quadruple zeta (both by PySCF), and Psi4's DLPNO-CCSD(T) less its local MP2 in triple zeta, with its normal cut-offs, but for a tight one on pairs and looser ones on triples. The bases are jun-cc-pV(n+d)Z for H, B to F and Al to Cl, cc-pwCVnZ for the d block, and aug-cc-pwCVnZ less its highest diffuse shell for the heavier p block, with core potentials from Cu on. The d block's outer cores and the heavier p block's d shells are correlated, and other cores are frozen. On 14 small reactions of ours, the local approximation was 0.014 eV (0.6% of their mean size) from canonical CCSD(T) on average, and at most 0.04 eV (3%), and bound every complex a little too weakly.", "charges_and_bond_orders": "Charges, Wiberg's bond orders (both in intrinsic atomic orbitals) and frontier levels are ωB97M-V's in SMD. Atoms are numbered by their lines in that point's own structure, and angles are in degrees.", "free_energies": "A free energy adds to each method's energy the zero-point and thermal terms of a rigid rotor and harmonic oscillator, with Grimme's free-rotor entropy for soft modes, at 1 mol/L. Each state is the lowest arrangement that was found for it, with no symmetry number or entropy of conformers, so values are for one bond. Changes of conformer and of hydrogen bonds, the moves of protons away from an intermediate's centre or within the reactants' and products' complexes, and a metal's uptake of water are all taken to be fast.", "barriers_and_rates": "The barrier is the largest rise in free energy along the path, from the separate reactants, their complex, or any intermediate that is reached before that rise's top. B3LYP-D4, with estimated thermal terms, judges which minima off the path are so reached. But where such a minimum seemed deep enough to raise the barrier, and its way in lay within about 30 kJ/mol of that top, ωB97M-V at 25 °C settles it for all methods. Every method's barrier is along the path that is lowest by ωB97M-V, which needn't be its own lowest. Rates are Eyring's, with no tunnelling or recrossing. The continuum is that of pure water at 25 °C at every temperature, which is a rough stand-in for a hot or concentrated bath, and its own entropy is counted in the energy. Bringing molecules together costs a gas's entropy here, so a barrier from the separate reactants probably grows too fast with temperature, by roughly 15 kJ/mol in 100 K, and these rates give no reliable activation energy."}, "known_errors": "These calculations missed their check against measurements, in every method. On 31 measured rates of molecules in water, ωB97M-V's barriers are 13 kJ/mol (17%) off on average, which is over a hundredfold in rate. It orders 49 of 53 clearly different pairs of molecules' rates rightly, but its differences are about as far off as the measured ones are large. Against 19 etch rates of Si, Ge and their compounds, each taken as one site's barrier, it's 27 kJ/mol (30%) off, and orders only 16 of 21 clear pairs rightly, so it doesn't predict selectivities. Its 22 activation energies are 30 kJ/mol (51%) too low on average. No molecule tested an oxidation, fluoride's attack on Si, or any bond of Si or Ge but Si–O, and nothing tested HfO₂, ZrO₂, a low-k film or any III–V compound but AlN. For bonds of Ge, ωB97M-V rightly makes SiGe slower than Si in TMAH, but with a barrier 40 kJ/mol (46%) too high. That of Ge in H₂O₂ is 57 (83%) too high, which wrongly makes it slower than Si there, though it really etches far faster. Water's own path also runs in such a bath, so a barrier above water's doesn't mean that this etchant slows the step. In our own tests, three new searches in place of the one, with an earlier and less thorough way of following them up, moved 102 barriers by 4 kJ/mol (6%) on average, 13 of them by over 10, and by at most 26. Converging and vibrating the structures again in a triple-zeta basis on every atom moved 21 smaller cases' barriers by 1.2 kJ/mol (1.4%) on average, and by at most 4. The forces leave out the grid's response. Adding it, on a finer grid, moved 34 structures' free energies by 0.3 kJ/mol on average (0.4% of a typical barrier), and by at most 3.", "separate_reactants": {"about": "The zero of every level is the cluster alone at 1 mol/L, and the etchant together with its waters at 1 mol/L, each in the continuum.", "cluster": {"centre": "Ge2", "centre's_charge": 0.27, "centre's_neighbours": [{"atoms": "Ge2–H6", "group": "H, which leaves", "length_ang": 1.543, "bond_order": 0.97, "charge": -0.09}, {"atoms": "Ge2–Ge1", "group": "GeH₃", "length_ang": 2.433, "bond_order": 1.0, "charge": 0.27, "angle_from_the_leaving_atom": 111}, {"atoms": "Ge2–H7", "group": "H", "length_ang": 1.543, "bond_order": 0.97, "charge": -0.09, "angle_from_the_leaving_atom": 108}, {"atoms": "Ge2–H8", "group": "H", "length_ang": 1.543, "bond_order": 0.97, "charge": -0.09, "angle_from_the_leaving_atom": 108}], "highest_filled_eV": -9.832, "lowest_empty_eV": 1.434}, "etchant_with_its_waters": {"molecules": "H₃O⁺ + 3 H₂O", "highest_filled_eV": -12.24, "imaginary_modes_counted_as_real_per_cm": ["30i"]}}, "mechanism": "direct: no adduct of the new group was found to lie on the path", "lowest_path_found": [{"point": "the reactants' complex", "molecules": "Ge₂H₆ + H₃O⁺ + 3 H₂O", "free_energy_at_25_C_kJ_per_mol": {"ωB97M-V": 30.6, "PBE0-D3(BJ)": 27.1, "r²SCAN-D4": 30.3, "LC-ωPBE-D3(BJ)": 28.5, "ωB97M-V in C-PCM": 52.9}, "energy_without_thermal_terms_by_ωB97M-V_kJ_per_mol": -23.3, "centre": "Ge2", "centre's_charge": 0.26, "centre's_neighbours": [{"atoms": "Ge2–H3", "group": "H, which leaves", "length_ang": 1.543, "bond_order": 0.97, "charge": -0.08}, {"atoms": "Ge2–Ge1", "group": "GeH₃", "length_ang": 2.435, "bond_order": 1.0, "charge": 0.26, "angle_from_the_leaving_atom": 110}, {"atoms": "Ge2–H11", "group": "H", "length_ang": 1.543, "bond_order": 0.97, "charge": -0.09, "angle_from_the_leaving_atom": 108}, {"atoms": "Ge2–H12", "group": "H", "length_ang": 1.543, "bond_order": 0.97, "charge": -0.09, "angle_from_the_leaving_atom": 108}], "imaginary_modes_counted_as_real_per_cm": ["9i"]}, {"point": "saddle 1", "what": "Between the two ends of its descents, Ge2–O4 forms, Ge2–H3 breaks, H17 moves from O5 to O6 and H19 moves from O6 to H3.", "unstable_mode_per_cm": "767i", "that_mode_mostly_changes": ["O6–H19", "H3–H19"], "free_energy_at_25_C_kJ_per_mol": {"ωB97M-V": 144.1, "PBE0-D3(BJ)": 140.2, "r²SCAN-D4": 132.7, "LC-ωPBE-D3(BJ)": 149.3, "ωB97M-V in C-PCM": 151.0}, "energy_without_thermal_terms_by_ωB97M-V_kJ_per_mol": 89.4, "centre": "Ge2", "centre's_charge": 0.49, "centre's_neighbours": [{"atoms": "Ge2–H3", "group": "H₂, which leaves", "length_ang": 1.795, "bond_order": 0.4, "charge": -0.14}, {"atoms": "Ge2–Ge1", "group": "GeH₃", "length_ang": 2.436, "bond_order": 0.98, "charge": 0.3, "angle_from_the_leaving_atom": 95}, {"atoms": "Ge2–O4", "group": "OH₂", "length_ang": 2.326, "bond_order": 0.23, "charge": -0.72, "hydrogen_bonds_accepted": 0, "angle_from_the_leaving_atom": 174}, {"atoms": "Ge2–H11", "group": "H", "length_ang": 1.528, "bond_order": 0.95, "charge": -0.07, "angle_from_the_leaving_atom": 93}, {"atoms": "Ge2–H12", "group": "H", "length_ang": 1.532, "bond_order": 0.95, "charge": -0.06, "angle_from_the_leaving_atom": 91}], "other_changing_bonds": [{"atoms": "H3–H19", "length_ang": 0.942, "bond_order": 0.46}, {"atoms": "O6–H19", "length_ang": 1.344, "bond_order": 0.32}]}, {"point": "the products' complex", "molecules": "Ge₂H₇O⁺ + H₂ + 3 H₂O", "free_energy_at_25_C_kJ_per_mol": {"ωB97M-V": 28.4, "PBE0-D3(BJ)": 33.4, "r²SCAN-D4": 28.4, "LC-ωPBE-D3(BJ)": 33.5, "ωB97M-V in C-PCM": 40.1}, "energy_without_thermal_terms_by_ωB97M-V_kJ_per_mol": -10.0, "centre": "Ge2", "centre's_charge": 0.68, "centre's_neighbours": [{"atoms": "Ge2–H3", "group": "H₂, which leaves", "length_ang": 4.408, "bond_order": 0, "charge": 0.01}, {"atoms": "Ge2–Ge1", "group": "GeH₃", "length_ang": 2.436, "bond_order": 0.97, "charge": 0.29}, {"atoms": "Ge2–O7", "group": "OH₂", "length_ang": 1.921, "bond_order": 0.58, "charge": -0.69, "hydrogen_bonds_accepted": 0}, {"atoms": "Ge2–H11", "group": "H", "length_ang": 1.534, "bond_order": 0.96, "charge": -0.06}, {"atoms": "Ge2–H12", "group": "H", "length_ang": 1.534, "bond_order": 0.96, "charge": -0.07}], "imaginary_modes_counted_as_real_per_cm": ["8i"]}], "barrier": {"at_25_C_kJ_per_mol": {"ωB97M-V": 144.1, "PBE0-D3(BJ)": 140.2, "r²SCAN-D4": 132.7, "LC-ωPBE-D3(BJ)": 149.3, "ωB97M-V in C-PCM": 151.0}, "range_over_the_methods_kJ_per_mol": 18.3, "that_range_as_percent_of_ωB97M-V's_barrier": 13, "by_ωB97M-V_it_runs": "from the separate reactants to saddle 1", "its_parts_by_ωB97M-V_kJ_per_mol": {"energy_in_a_vacuum": 78.4, "the_continuum": 11.1, "zero_point_energy": 2.9, "thermal_enthalpy": -1.6, "minus_T_times_entropy": 53.3}, "the_same_rise_by_the_structures'_B3LYP-D4_kJ_per_mol": 143.5}, "rates": [{"celsius": 25, "barrier_by_ωB97M-V_kJ_per_mol": 144.1, "log10_of_the_rate_per_second_with_1_mol_per_L_of_etchant": {"ωB97M-V": -12.5, "PBE0-D3(BJ)": -11.8, "r²SCAN-D4": -10.5, "LC-ωPBE-D3(BJ)": -13.4, "ωB97M-V in C-PCM": -13.7}, "log10_of_the_dilute_rate_constant_from_the_separate_reactants_by_ωB97M-V_L_per_mol_s": -12.5}, {"celsius": 80, "barrier_by_ωB97M-V_kJ_per_mol": 153.8, "log10_of_the_rate_per_second_with_1_mol_per_L_of_etchant": {"ωB97M-V": -9.9, "PBE0-D3(BJ)": -9.3, "r²SCAN-D4": -8.2, "LC-ωPBE-D3(BJ)": -10.6, "ωB97M-V in C-PCM": -10.9}}, {"celsius": 160, "barrier_by_ωB97M-V_kJ_per_mol": 167.7, "log10_of_the_rate_per_second_with_1_mol_per_L_of_etchant": {"ωB97M-V": -7.3, "PBE0-D3(BJ)": -6.8, "r²SCAN-D4": -5.9, "LC-ωPBE-D3(BJ)": -7.9, "ωB97M-V in C-PCM": -8.1}}], "net_reaction": {"about": "That bond's reaction with the neutral reagent, between separate molecules in the continuum with no explicit water, each at 1 mol/L but for water, which is pure. Against eight measured equilibria, ωB97M-V's net reactions are 28 kJ/mol (109%) too favourable for the four in which HF replaces a borate's OH, and 6 (47%) off on average for the rest.", "smiles": "O + [GeH3][GeH3] >> [H][H] + [OH][GeH2][GeH3]", "free_energy_at_25_C_kJ_per_mol": {"ωB97M-V": 4.1, "PBE0-D3(BJ)": 9.6, "r²SCAN-D4": -0.1, "LC-ωPBE-D3(BJ)": 8.1, "CCSD(T)": 7.4, "ωB97M-V in C-PCM": 2.5}, "energy_without_thermal_terms_by_ωB97M-V_kJ_per_mol": 17.1}, "starts_in_the_search": 11041, "series": ["Ge–H, with H or GeH₃ on the centre, in which what changes is the number of GeH₃ groups on the centre", "Ge(GeH₃)–H, with H or OH on the centre, in which what changes is the number of OH groups on the centre", "Ge(GeH₃)–H, with H or F on the centre, in which what changes is the number of F groups on the centre", "GeH₂(GeH₃)–H with each etchant"], "structures_ang": {"the separate cluster": ["Ge -0.333 -0.964 0.664", "Ge 0.333 0.964 -0.664", "H 0.904 -1.778 1.098", "H -1.261 -1.890 -0.148", "H -1.086 -0.516 1.933", "H -0.903 1.782 -1.091", "H 1.267 1.886 0.146", "H 1.079 0.516 -1.937"], "the reactants' complex": ["Ge -0.031 2.545 0.560", "Ge 1.360 1.150 -0.871", "H 2.391 2.021 -1.621", "O -2.368 -0.009 -0.828", "O 0.350 -0.821 2.311", "O 0.692 -2.690 -1.423", "O -0.976 -1.837 0.344", "H -0.804 3.575 -0.289", "H -1.056 1.705 1.347", "H 0.845 3.313 1.572", "H 0.509 0.406 -1.921", "H 2.132 0.099 -0.047", "H -0.118 -0.032 2.634", "H -1.773 0.448 -1.446", "H -2.619 0.675 -0.184", "H 1.185 -0.475 1.952", "H -0.455 -1.421 1.121", "H 1.270 -3.401 -1.099", "H -0.299 -2.183 -0.342", "H -1.528 -1.101 -0.106", "H 1.294 -1.966 -1.664"], "saddle 1": ["Ge 1.446 -1.010 0.892", "Ge -0.964 -0.715 1.094", "H -0.876 0.518 2.396", "O -1.290 -2.206 -0.661", "O 0.444 1.985 -1.061", "O -0.178 2.489 1.474", "O -0.339 -0.375 -2.468", "H 1.826 -2.329 1.589", "H 2.163 0.166 1.574", "H 1.835 -1.082 -0.593", "H -1.769 0.201 0.174", "H -1.788 -1.640 1.996", "H -0.943 -1.683 -1.428", "H 1.402 2.014 -1.206", "H -0.747 -3.010 -0.622", "H 0.149 1.149 -1.487", "H 0.079 2.292 0.519", "H 0.649 2.717 1.933", "H -0.588 1.320 1.996", "H -0.970 -0.139 -3.168", "H 0.458 -0.663 -2.944"], "the products' complex": ["Ge -1.740 0.771 1.199", "Ge -1.201 1.607 -1.025", "H 2.267 2.683 1.474", "O -0.744 -2.066 -1.460", "O 0.728 -2.130 0.885", "O 2.090 0.003 -0.232", "O 0.058 0.351 -1.751", "H -2.703 1.759 1.879", "H -0.440 0.652 2.009", "H -2.406 -0.607 1.058", "H -2.302 1.538 -2.092", "H -0.377 2.898 -1.115", "H -0.246 -2.247 -0.627", "H -0.402 -2.698 -2.112", "H 0.916 0.295 -1.183", "H 0.179 -1.865 1.642", "H 1.197 -2.927 1.179", "H -0.299 -0.613 -1.740", "H 2.187 0.730 0.404", "H 1.716 -0.751 0.282", "H 1.522 2.618 1.326"]}, "run_times": ["search by a learned potential (OrbMol-v2) plus a model of solvation, 2 runs (13 to 21 atoms): 310 to 1,432 s each on 16 vCPUs (AMD EPYC, Intel Xeon).", "convergence of saddles, with the descents to their ends, by B3LYP-D4 in C-PCM water, in PySCF (21 atoms): 683 s on 8 vCPUs (Intel Xeon).", "relaxation of the lowest candidates by B3LYP-D4 in C-PCM water, in PySCF, 2 runs (21 atoms): 279 to 307 s each on 8 vCPUs (AMD EPYC).", "vibrations by B3LYP-D4 in C-PCM water, in PySCF, 3 runs (21 atoms): 323 to 354 s each on 16 vCPUs (AMD EPYC, Intel Xeon).", "search by a learned potential (OrbMol-v2) plus a model of solvation, 4 runs (2 to 9 atoms): 10 to 26 s each on 4 vCPUs (AMD EPYC).", "relaxation of the lowest candidates by B3LYP-D4 in C-PCM water, in PySCF, 5 runs (2 to 13 atoms): 12 to 107 s each on 4 vCPUs (AMD EPYC).", "vibrations by B3LYP-D4 in C-PCM water, in PySCF, 5 runs (2 to 13 atoms): 4 to 149 s each on 4 vCPUs (AMD EPYC, Intel Xeon).", "def2-TZVPD single points in PySCF, in four functionals in SMD water, and in ωB97M-V also in C-PCM and a vacuum, 8 runs (2 to 21 atoms): 5 to 448 s each on 4 vCPUs (AMD EPYC)."]}